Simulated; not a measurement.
{"formula": "VFe4Rh", "space_group": "F-43m", "property": "Bader charges", "method": {"name": "r²SCAN, with Bader's analysis of the density", "program": "our DFT code", "known_error": "In our tests on over 100 crystals, our DFT code's and VASP's mean charges of an element differed by 0.01 e in the median, and by about 0.3 e at most, in perchlorates, where our DFT code's match a calculation with all the electrons."}, "notes": ["A Bader charge is not an oxidation state: in a salt it's usually smaller, and in an alloy it also counts how the atoms share the space.", "Our own script averages the atoms' charges, and gives any maximum of the density on a bond between two like atoms of a non-metal or metalloid to those atoms.", "Electrons between the atoms, as in an electride, count as an atom's unless the density has a maximum there.", "The remaining notes are on the crystal's structure and ground state.", "r²SCAN puts the magnetic metals Cr, Fe and Co too low in energy beside many of their compounds, so one that has been made can seem unstable, most of all where that element is among its competing phases.", "r²SCAN can give a metal moments that are too large, or that the real one lacks, and can choose the wrong order."], "caution": "The crystal's structure or ground state is in some doubt; see the notes after the results.", "values": {"mean_charges_e": {"V": 1.08, "Fe": -0.07, "Rh": -0.79}, "mean_basin_volumes_Å3": {"V": 10.9, "Fe": 11.8, "Rh": 18.0}}, "structure": {"cell": {"a": 6.725}, "sites": [["V", "4a", 0, 0, 0], ["Fe", "16e", 0.6251, 0.6251, 0.6251], ["Rh", "4c", 0.25, 0.25, 0.25]], "relaxed_in": "r²SCAN", "starting_structure": "a calculated one from the Alexandria database"}, "ground_state": {"method": "r²SCAN", "program": "our DFT code", "energy_above_hull_meV_per_atom": 131, "magnetic_order": "ferrimagnetic"}, "notes_on_the_results": {"notes": ["The remaining notes are on the crystal's structure and ground state.", "The ground state leaves out spin–orbit coupling, which is strong on Rh, and can change or remove the moments, and with them the order and any gap."]}, "run_times": {"this_property": ["Our DFT code, r²SCAN single point with Bader charges (6 atoms, 11×11×11 k-mesh, spin-polarised): 87 s on 4 vCPUs (Intel Xeon)."]}}